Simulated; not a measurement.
{"formula": "MnFe3", "space_group": "P6_3/mmc", "property": "magnetic moments under pressure", "method": {"name": "r²SCAN, from cells of slightly less and more volume with the shape and atoms relaxed, at 0 K", "program": "dft", "known_error": "In our tests of r²SCAN on three strongly magnetic metals, the net moment's fall with pressure was within 12% of the measured one in two of them, but three times too small in YFe₂, and in 29 crystals whose d ln m/d ln V was 1 or more, another meta-GGA found no magnetic order in half, and typically differed by a factor of two in the rest."}, "notes": ["The remaining notes are on the crystal's structure and ground state.", "r²SCAN puts the magnetic metals Cr, Fe and Co too low in energy beside many of their compounds, so one that has been made can seem unstable, most of all where that element is among its competing phases.", "r²SCAN can give a metal moments that are too large, or that the real one lacks, and can choose the wrong order."], "caution": "Some of these results are doubtful; see the notes after them.", "values": {"log_moment_slope_with_log_volume": 0.96, "hydrostatic_bulk_modulus_GPa": 118}, "structure": {"cell": {"a": 5.168, "c": 4.175}, "sites": [["Mn", "2c", "1/3", "2/3", 0.25], ["Fe", "6h", 0.8414, 0.6828, 0.25]], "relaxed_in": "r²SCAN", "starting_structure": "a calculated one from the Open Quantum Materials Database"}, "ground_state": {"method": "r²SCAN", "program": "dft", "energy_above_hull_meV_per_atom": 164, "magnetic_order": "ferrimagnetic"}, "notes_on_the_results": {"notes": ["With 2% less and more volume (steps of 0.02 in ln V), and the shape and atoms relaxed, in the same magnetic order, the pressure changes by +2.46 and −2.26 GPa, which is a bulk modulus of 118 GPa. Each 1% of volume changes a by 0.30% and c by 0.40%.", "The integral of the spin density's size, which is 2.88 μB per atom, changes by −1.96% when squeezed and by +1.88% when stretched, so d ln m/d ln V is 0.96. The net moment changes by −0.065 and +0.066 μB per formula unit.", "Its elastic constants didn't settle whether the structure is mechanically stable, and these results are for it with its symmetry kept.", "The remaining notes are on the crystal's structure and ground state.", "Another structure of this formula, one from the Materials Project in space group P4/mmm, lies 85 meV per atom below the crystal."]}, "run_times": {"this_property": ["r²SCAN relaxation in a fixed cell, 7 runs (8 atoms, 1,200 k-points, spin-polarised): from 8 s (1 step) to 21 s (3 steps) on 16 vCPUs (AMD EPYC), summing to 1.8 min."]}}